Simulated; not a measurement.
{"formula": "Cs5BrF4", "space_group": "C2/m", "property": "Bader charges", "method": {"name": "r²SCAN+rVV10, with Bader's analysis of the density", "program": "our DFT code", "known_error": "In our tests on over 100 crystals, our DFT code's and VASP's mean charges of an element differed by 0.01 e in the median, and by about 0.3 e at most, in perchlorates, where our DFT code's match a calculation with all the electrons."}, "notes": ["A Bader charge is not an oxidation state: in a salt it's usually smaller, and in an alloy it also counts how the atoms share the space.", "Our own script averages the atoms' charges, and gives any maximum of the density on a bond between two like atoms of a non-metal or metalloid to those atoms.", "The remaining notes are on the crystal's structure and ground state.", "The gap of a halide in r²SCAN+rVV10 is typically 25 to 35% too narrow, by our tests."], "structure": {"cell": {"a": 14.124, "b": 4.327, "c": 11.231, "beta": 118.81}, "sites": [["Cs", "2a", 0, 0, 0], ["Cs", "4i", 0.2081, 0, 0.8295], ["Cs", "4i", 0.3834, 0, 0.6378], ["Br", "2c", 0, 0, 0.5], ["F", "4i", 0.1972, 0, 0.2665], ["F", "4i", 0.4093, 0, 0.1014]], "relaxed_in": "r²SCAN+rVV10", "starting_structure": "a calculated one from the Alexandria database"}, "values": {"mean_charges_e": {"Cs": 0.87, "Br": -0.81, "F": -0.89}, "mean_basin_volumes_Å3": {"Cs": 36.4, "Br": 43.5, "F": 18.7}}, "ground_state": {"method": "r²SCAN+rVV10", "program": "our DFT code", "energy_above_hull_meV_per_atom": 50, "magnetic_order": "none"}, "run_times": {"this_property": ["Our DFT code, r²SCAN+rVV10 single point with Bader charges (10 atoms, 144 k-points): 11 s on 16 vCPUs (Intel Xeon)."]}}